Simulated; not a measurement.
{"property": "XPS core-level shifts at a defect", "host": "Hf₀.₅Zr₀.₅O₂ in hafnia's polar orthorhombic form, with Hf and Zr in alternate (001) planes", "formula": "HfZrO4", "space_group": "Pc", "defect": "C on a site of O next to Ga on a site of Hf", "symbol": "C_O–Ga_Hf(-3)", "charge": -3, "series": ["Core-level shifts of C in Hf₀.₅Zr₀.₅O₂ in hafnia's polar orthorhombic form, with Hf and Zr in alternate (001) planes", "Core-level shifts of Ga in Hf₀.₅Zr₀.₅O₂ in hafnia's polar orthorhombic form, with Hf and Zr in alternate (001) planes", "Core-level shifts of the host's atoms around a guest on a site of O next to Ga on a site of Hf in Hf₀.₅Zr₀.₅O₂ in hafnia's polar orthorhombic form, with Hf and Zr in alternate (001) planes"], "method": "Every value is calculated by DFT, and not measured, in the plane-wave PAW program VASP 6.6.1. The cell has 144 sites, on a lattice from r²SCAN in our DFT code, with one mean-value k-point, a cutoff of 410 eV, a finer grid for the density than usual and the PAW files C, Ga_d_GW, Hf_sv_GW, O and Zr_sv. The start is the lowest state of this charge in an earlier search of many sites, shapes and spins, in r²SCAN and HSE06. Its relaxation is in the meta-GGA r²SCAN, as a closed shell. That state's bonds, charges and core levels are used to choose at most three atoms, within 5.5 Å of the defect. On that structure, r²SCAN, the screened hybrid HSE06 and the GGA PBEsol give each one's binding energy as the difference of two total energies (ΔSCF), without and with a whole core hole. Its electron leaves the cell, the valence electrons relax, and the atoms and the other core electrons are held. The hole has no spin, and there is no spin–orbit coupling. Such an energy holds a constant of the PAW file, so only its shift is given, from a reference in the same supercell. Our own code aligns each cell with the perfect one by its far atoms' core levels, and takes out the potential of a charged defect's images, as Kumagai and Oba's point charges (Phys. Rev. B 89, 195205) in the crystal's calculated static permittivity. Bader charges are from critic2, with the smooth valence density summed in the whole density's basins, so they can differ from all-electron ones. The warm-ups start from neutral atoms' density, which in a charged cell draws a harmless warning from VASP's mixer (BRMIX).", "definitions": "A positive shift is to a higher binding energy. It's that between two peaks of one sample, with one Fermi level, in the limit of few defects. A defect that moves the Fermi level also moves all the peaks together, which isn't counted. A charged defect's own potential is counted, with no screening by free carriers or by a nearby defect of the other sign. The initial-state part is from the Kohn–Sham core level in the ground state, and the screening part is the rest, which is negative where the electrons screen the hole better than at the reference. The final state is the one that an SCF with a closed shell reached, and there are no satellites, widths or intensities. Few atoms lie beside a dilute defect, so a shift doesn't show that its peak could be seen. A small v is a vacancy.", "lab_check": "This method missed its lab check, whose mark was a mean miss of 25%. On 36 shifts of a host's atom with one or two known bonds changed, r²SCAN's mean miss was 0.63 eV, or 56% of the measured shifts' mean size (59% in HSE06 and 52% in PBEsol). Of the 34 that were measured at 0.3 eV or more, it gave 33 the right sign and 1 almost no shift, but it gave the smaller shift of Si–H in silicon the wrong sign. All are lines of O, C, Si, Ge or As, so no metal's line was checked, and none was measured at a lone defect in a bulk crystal. They are of the same bond at a surface, at an interface or in a film, where its strain, screening and charge differ. Our shift was too large in 13 of the 14 where our defect was charged (mostly O–H), and too small in 15 of the 22 where it was neutral. On 6 shifts between two forms of a guest, mostly in heavily doped or implanted samples, r²SCAN's mean miss was 2.55 eV (89%), with every sign right. Most of that miss is from two shifts in SiO₂ between forms of opposite charge, which it made about 2.5 times too large.", "known_error": "In our tests in r²SCAN, a cell about twice as large moved 35 shifts at 16 charged defects by a mean 0.02 eV (1.5% of their mean size) and at most 0.08, and 12 shifts at 6 neutral ones by a mean 0.04 eV (6%) and at most 0.15, at a deep defect in silicon. A cutoff of 600 eV with harder PAW files for the light elements moved 20 shifts by a mean 0.01 eV (0.7%). Like atoms' core levels in the perfect cells differ by up to 0.04 eV, and mostly by under 0.01, so a shift of under 0.1 eV means little. Searching 61 defects again, with three times the random moves, found a lower state at 7 of their 183 stable charges (4%).", "lines": [{"line": "C 1s", "atom": "C1", "which": "the defect's own C", "neighbours_in_r²SCAN": "1 Ga at 1.94 Å, 2 Zr at 2.15 to 2.19 Å and 1 Hf at 2.18 Å", "Bader_charge_in_r²SCAN_e": -1.68, "against": "the line of C_O(-2) in the same crystal", "shift_eV": {"r²SCAN": 0.24, "HSE06": 0.24, "PBEsol": 0.24}, "agreement_between_methods": "The three methods agree on the sign. They span 0.00 eV, or 0% of their mean size.", "parts_in_r²SCAN_eV": {"initial_state": 0.32, "screening": -0.08}, "alignment_and_images_included_in_r²SCAN_eV": -0.2, "reference_sites_in_r²SCAN": [{"neighbours": "2 Hf at 2.09 to 2.15 Å, 2 Zr at 2.10 to 2.13 Å and 3 O at 2.63 to 2.64 Å", "Bader_charge_e": -1.78}]}, {"line": "Ga 2p", "atom": "Ga2", "which": "the defect's own Ga", "neighbours_in_r²SCAN": "1 C at 1.94 Å and 4 O at 1.94 to 2.44 Å", "Bader_charge_in_r²SCAN_e": 1.7, "against": "the line of Ga_Hf(-1) in the same crystal", "shift_eV": {"r²SCAN": -1.05, "HSE06": -1.13, "PBEsol": -0.96}, "agreement_between_methods": "The three methods agree on the sign. They span 0.17 eV, or 16% of their mean size.", "parts_in_r²SCAN_eV": {"initial_state": -0.69, "screening": -0.36}, "alignment_and_images_included_in_r²SCAN_eV": -0.26, "reference_sites_in_r²SCAN": [{"neighbours": "6 O at 1.95 to 2.25 Å", "Bader_charge_e": 1.98}]}, {"line": "Zr 3d", "atom": "Zr6", "which": "the Zr whose bonds the defect changes most, or one of several such, which is on or near a site of its own, 2.2 Å from the nearest part of the defect", "neighbours_in_r²SCAN": "6 O at 2.11 to 2.30 Å and 1 C at 2.15 Å", "Bader_charge_in_r²SCAN_e": 2.48, "against": "the line of Zr in the perfect crystal", "shift_eV": {"r²SCAN": -1.73, "HSE06": -1.84, "PBEsol": -1.59}, "agreement_between_methods": "The three methods agree on the sign. They span 0.25 eV, or 15% of their mean size.", "parts_in_r²SCAN_eV": {"initial_state": -1.33, "screening": -0.4}, "alignment_and_images_included_in_r²SCAN_eV": -0.45, "reference_sites_in_r²SCAN": [{"neighbours": "7 O at 2.04 to 2.26 Å", "Bader_charge_e": 2.68}]}], "structure_in_r²SCAN": {"shape": "One C lies on a 4-fold site of O, with 1 Ga at 1.94 Å, 2 Zr at 2.15 to 2.19 Å, 1 Hf at 2.18 Å and 4 O at 2.66 to 2.79 Å. One Ga lies 0.39 Å from a 7-fold site of Hf, with 1 C at 1.94 Å and 4 O at 1.94 to 2.44 Å. Those two atoms are 1.94 Å apart. The site of O that holds C is of kind 1 of 4, which has 2 Hf at 2.12 to 2.24 Å and 2 Zr at 2.15 to 2.26 Å in the perfect crystal.", "largest_force_eV_per_Å": 0.03, "triplet_above_the_closed_shell_at_this_structure_and_k_point_eV": 2.67, "nearest_and_most_shifted_atoms": {"columns": "atom, x, y and z (Å from the defect's middle), Bader charge (e), and initial-state shift (eV; C 1s, Ga 2p, Hf 4f, O 1s and Zr 3d) from its own site in the perfect crystal, or for one of the defect's own atoms from its reference", "rows": ["C1 -0.650 -0.578 0.433 -1.68 +0.32", "Ga2 0.650 0.578 -0.433 +1.70 -0.69", "O3 -0.221 2.018 -1.401 -1.32 -0.40", "O4 1.294 1.410 1.234 -1.32 -0.43", "O5 2.337 1.279 -1.353 -1.32 -0.26", "Zr6 0.353 -1.953 1.754 +2.48 -1.33", "Hf7 -1.894 -1.978 -0.683 +2.54 -1.13", "Zr8 -2.191 0.259 1.740 +2.50 -1.14", "O9 2.085 -1.070 0.648 -1.31 -0.86", "O10 -1.048 -0.871 -2.183 -1.29 -0.94", "O11 1.835 -1.208 -2.018 -1.33 -0.90", "O12 -1.417 -3.074 1.105 -1.33 -0.47", "O13 -0.890 -0.677 3.148 -1.35 -0.41", "O14 -3.403 -1.122 0.554 -1.35 -0.49", "O15 -1.442 2.109 1.161 -1.33 -0.45", "O16 -0.243 -3.161 -1.505 -1.33 -0.52", "Zr17 0.359 -2.022 -3.221 +2.67 -0.61", "Zr18 -2.282 0.297 -3.261 +2.65 -0.59"]}, "references": {"C_O(-2)": "One C lies on a 4-fold site of O, with 2 Hf at 2.09 to 2.15 Å, 2 Zr at 2.10 to 2.13 Å and 3 O at 2.63 to 2.64 Å. The site of O that holds C is of kind 1 of 4, which has 2 Hf at 2.12 to 2.24 Å and 2 Zr at 2.15 to 2.26 Å in the perfect crystal.", "Ga_Hf(-1)": "One Ga lies on a 7-fold site of Hf, with 6 O at 1.95 to 2.25 Å."}, "primitive_cell_Å": ["0.0000 5.0511 0.0000", "-0.0077 0.0000 5.0781", "5.2654 0.0000 -0.0080"], "supercell_matrix": [[-2, 1, -1], [1, -2, -1], [-1, -2, 1]], "nearest_image_Å": 12.5}, "run_times": ["r²SCAN relaxation in VASP, with core levels and a triplet's single point, 3 runs (144 atoms): 773 to 1,360 s each on 16 vCPUs (AMD EPYC, Intel Xeon).", "r²SCAN relaxation of the perfect cell in VASP, with core levels (144 atoms): 273 s on 16 vCPUs (Intel Xeon).", "r²SCAN single point in VASP, and its Bader charges in critic2, 4 runs (144 atoms): 282 to 551 s each on 16 vCPUs (AMD EPYC, Intel Xeon).", "r²SCAN single points without a core hole and with each, in VASP, from a semilocal warm-up, 5 runs (144 atoms): 418 to 1,279 s each on 16 vCPUs (AMD EPYC, Intel Xeon).", "HSE06 single point without a core hole, in VASP, from a semilocal warm-up, 4 runs (144 atoms): 1,394 to 1,598 s each on 16 vCPUs (AMD EPYC, Intel Xeon).", "HSE06 single point with a core hole, in VASP, from a semilocal warm-up, 10 runs (144 atoms): 961 to 2,026 s each on 16 vCPUs (AMD EPYC, Intel Xeon).", "PBEsol single points without a core hole and with each, in VASP, from a semilocal warm-up, 5 runs (144 atoms): 239 to 798 s each on 16 vCPUs (AMD EPYC, Intel Xeon).", "PBEsol single point without a core hole, in VASP, from a semilocal warm-up (144 atoms): 182 s on 16 vCPUs (AMD EPYC)."]}